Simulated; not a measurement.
{"formula": "Zn3WN4", "space_group": "Pmn2_1", "property": "Seebeck coefficient against doping and temperature", "of": {"carriers": "electrons"}, "method": {"name": "Boltzmann equation at a constant relaxation time, on r²SCAN's bands with spin–orbit coupling", "program": "The DFT code and BoltzTraP2 26.3.1"}, "notes": ["BoltzTraP2 interpolated the bands from 193 k-points that symmetry leaves distinct, and misses further points near the edges by about 1 meV.", "Each mass is that of one parabolic band with as many electrons and the same conductivity or Seebeck coefficient.", "The values without an axis are for grains of all orientations side by side.", "While one sign of carrier conducts, the coefficient depends on how the relaxation time changes with energy, and not on its length. The second set of values has scattering in proportion to the density of states, which in doped crystals missed measurements by more, nearly always falling short, and sometimes had the wrong sign.", "Doping only moves the Fermi level in the static crystal's bands, which is crude at 10²¹ per cm³. Phonon drag and polarons are left out, and whether the crystal can be so doped or so heated isn't calculated.", "The remaining notes are on the crystal's structure and ground state.", "The gap in r²SCAN is typically 20 to 30% too narrow, by our tests."], "caution": "Some of these results are doubtful; see the notes after them.", "structure": {"cell": {"a": 6.514, "b": 5.634, "c": 5.309}, "sites": [["Zn", "2a", 0, 0.1676, 0], ["Zn", "4b", 0.2487, 0.3324, 0.4993], ["W", "2a", 0, 0.83, 0.5], ["N", "2a", 0, 0.1433, 0.6163], ["N", "2a", 0, 0.8292, 0.1498], ["N", "4b", 0.2366, 0.6735, 0.6159]], "relaxed_in": "r²SCAN", "starting_structure": "a calculated one from the Materials Project"}, "values": {"net_doping_per_cm3": [1e+18, 1e+19, 1e+20, 1e+21], "seebeck_coefficient_microvolt_per_K": {"300 K": [-639, -443, -261, -115], "600 K": [-763, -565, -369, -185], "900 K": [-813, -615, -417, -224]}, "seebeck_coefficient_with_scattering_by_density_of_states_microvolt_per_K": {"300 K": [-482, -287, -116, -33], "600 K": [-640, -442, -250, -94], "900 K": [-725, -527, -331, -154]}, "seebeck_coefficient_by_axis_microvolt_per_K": {"a": {"300 K": [-619, -424, -247, -112], "600 K": [-752, -554, -358, -176], "900 K": [-804, -605, -408, -215]}, "b": {"300 K": [-627, -431, -247, -92], "600 K": [-738, -540, -343, -159], "900 K": [-793, -594, -397, -205]}, "c": {"300 K": [-673, -476, -289, -136], "600 K": [-790, -592, -395, -207], "900 K": [-832, -634, -436, -240]}}, "conductivity_over_relaxation_time_1e18_per_ohm_m_s": {"300 K": [0.018, 0.18, 1.6, 13], "600 K": [0.011, 0.11, 1.1, 9.4], "900 K": [0.0082, 0.082, 0.81, 7.4]}, "conductivity_over_relaxation_time_by_axis_1e18_per_ohm_m_s": {"a": {"300 K": [0.019, 0.19, 1.7, 12], "600 K": [0.011, 0.1, 1.0, 8.6], "900 K": [0.0074, 0.074, 0.73, 6.6]}, "b": {"300 K": [0.018, 0.18, 1.6, 11], "600 K": [0.0095, 0.095, 0.93, 7.4], "900 K": [0.0063, 0.063, 0.62, 5.4]}, "c": {"300 K": [0.017, 0.17, 1.6, 15], "600 K": [0.013, 0.13, 1.3, 12], "900 K": [0.011, 0.11, 1.1, 10]}}, "fermi_level_above_the_conduction_band_bottom_eV": {"300 K": [-0.11, -0.05, 0.01, 0.1], "600 K": [-0.32, -0.2, -0.08, 0.06], "900 K": [-0.55, -0.37, -0.19, 0.0]}, "conductivity_mass_in_electron_masses": {"300 K": [1.6, 1.6, 1.7, 2.2], "600 K": [2.5, 2.5, 2.6, 3.0], "900 K": [3.4, 3.5, 3.5, 3.8]}, "seebeck_mass_in_electron_masses": {"300 K": [3.1, 3.1, 3.5, 4.3], "600 K": [4.0, 4.0, 4.1, 4.2], "900 K": [4.0, 4.0, 4.0, 3.9]}, "highest_power_factor_over_relaxation_time_1e10_W_per_m_K2_s": {"300 K": 17, "600 K": 32, "900 K": 37}, "doping_at_that_power_factor_per_cm3": {"300 K": 7e+20, "600 K": 1e+21, "900 K": 1e+21}, "seebeck_coefficient_at_that_power_factor_microvolt_per_K": {"300 K": -139, "600 K": -185, "900 K": -224}, "gap_of_these_bands_eV": 2.99}, "ground_state": {"method": "r²SCAN", "program": "dft", "energy_above_hull_meV_per_atom": 0, "magnetic_order": "none"}, "notes_on_the_results": {"notes": ["The bands have a gap of 2.99 eV, against a gap of 2.99 eV without spin–orbit coupling.", "Within 0.3 eV of their bottom, the conduction bands have minima at Γ (one valley), at the zone-boundary point k = (0.5, 0, 0.5) (one valley, 0.03 eV higher), at the zone-boundary point k = (0.5, 0.5, 0.5) (one valley, 0.04 eV higher), at the zone-boundary point k = (0.5, 0.5, 0.5) (one valley, 0.07 eV higher) and further off at other points. Here k is in the reciprocal axes of the conventional cell. Valleys with a barrier of under 15 meV between them count as one.", "The highest power factor is sought among the dopings of 10¹⁷ to 10²¹ per cm³ that give the coefficient the carriers' own sign, and leave the Fermi level within 0.5 eV of the gap. At 600 and 900 K it is still rising at one of those limits."], "on_the_method": {"known_error": "In our only tests with gaps over 1 eV in r²SCAN, on three oxides and TiCoSb, whose gaps reach 2.2 eV, it fell short of all 14 measured coefficients, typically by a third."}}, "run_times": {"this_property": ["r²SCAN+SOC single point with band energies, 3 runs (16 atoms, 48 k-points): from 21 s (bands at 14 k-points) to 80 s (bands at 174 k-points) on 16 vCPUs (AMD EPYC), summing to 2.2 min.", "BoltzTraP2, band interpolation and Boltzmann transport (16 atoms, 28 bands, 193 irreducible k-points): 6 s on 4 vCPUs (AMD EPYC).", "BoltzTraP2, band interpolation and search for valleys (16 atoms, 28 bands, 193 irreducible k-points): 2 s on 4 vCPUs (AMD EPYC).", "Together these used 36 vCPU-minutes."]}}